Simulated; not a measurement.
{"formula": "BaAu2SnSeS3", "space_group": "P1", "property": "Seebeck coefficient against doping and temperature", "of": {"carriers": "electrons"}, "method": {"name": "Boltzmann equation at a constant relaxation time, on r²SCAN's bands with spin–orbit coupling and without rVV10", "program": "The DFT code and BoltzTraP2 26.3.1", "known_error": "In our tests on 18 doped crystals with gaps under 1 eV in r²SCAN, it missed 76 measured coefficients by 24 μV/K in the median, and nine in ten by under 100."}, "notes": ["BoltzTraP2 interpolated the bands from 349 k-points that symmetry leaves distinct, and misses further points near the edges by about 1 meV.", "Each mass is that of one parabolic band with as many electrons and the same conductivity or Seebeck coefficient. Those are of the electrons alone, and count the undoped crystal's own among them.", "The values without an axis are for grains of all orientations side by side. In so low a symmetry the axes are the conductivity's principal ones, which are found anew at each doping and temperature.", "While one sign of carrier conducts, the coefficient depends on how the relaxation time changes with energy, and not on its length. The second set of values has scattering in proportion to the density of states, which in doped crystals missed measurements by more, nearly always falling short, and sometimes had the wrong sign.", "Doping only moves the Fermi level in the static crystal's bands, which is crude at 10²¹ per cm³. Phonon drag and polarons are left out, and whether the crystal can be so doped or so heated isn't calculated."], "caution": "Some of these results are doubtful; see the notes after them.", "structure": {"cell": {"a": 6.552, "b": 6.53, "c": 6.57, "alpha": 119.42, "beta": 102.71, "gamma": 105.9}, "sites": [["Ba", "1a", 0, 0, 0], ["Au", "1a", 0.3228, 0.504, 0.8239], ["Au", "1a", 0.6934, 0.4989, 0.1655], ["Sn", "1a", 0.5023, 0.0072, 0.497], ["Se", "1a", 0.5038, 0.6004, 0.4594], ["S", "1a", 0.1531, 0.0456, 0.5383], ["S", "1a", 0.496, 0.9617, 0.1053], ["S", "1a", 0.8568, 0.3851, 0.8709]], "relaxed_in": "r²SCAN+rVV10", "starting_structure": "a calculated one from the Open Quantum Materials Database"}, "values": {"net_doping_per_cm3": [1e+18, 1e+19, 1e+20, 1e+21], "seebeck_coefficient_microvolt_per_K": {"300 K": [-382, -193, -61, -48], "600 K": [-482, -289, -133, -73], "900 K": [-543, -374, -201, -91]}, "seebeck_coefficient_with_scattering_by_density_of_states_microvolt_per_K": {"300 K": [-332, -148, -18, 57], "600 K": [-416, -222, -51, 64], "900 K": [-467, -284, -102, 40]}, "seebeck_coefficient_by_axis_microvolt_per_K": {"best conducting": {"300 K": [-384, -195, -62, -49], "600 K": [-485, -291, -134, -74], "900 K": [-562, -376, -203, -93]}, "second": {"300 K": [-380, -190, -59, -47], "600 K": [-477, -283, -137, -71], "900 K": [-528, -376, -205, -91]}, "third": {"300 K": [-381, -193, -62, -49], "600 K": [-484, -290, -125, -72], "900 K": [-528, -367, -194, -89]}}, "conductivity_over_relaxation_time_1e18_per_ohm_m_s": {"300 K": [0.065, 0.64, 5.4, 25], "600 K": [0.057, 0.56, 4.6, 21], "900 K": [0.042, 0.4, 3.4, 17]}, "conductivity_over_relaxation_time_by_axis_1e18_per_ohm_m_s": {"best conducting": {"300 K": [0.083, 0.82, 7.2, 34], "600 K": [0.074, 0.73, 6.2, 28], "900 K": [0.055, 0.52, 4.5, 23]}, "second": {"300 K": [0.057, 0.56, 4.6, 23], "600 K": [0.049, 0.48, 4.0, 18], "900 K": [0.036, 0.34, 2.9, 15]}, "third": {"300 K": [0.053, 0.53, 4.5, 18], "600 K": [0.047, 0.46, 3.8, 15], "900 K": [0.035, 0.33, 2.7, 13]}}, "undoped_seebeck_coefficient_microvolt_per_K": {"600 K": -115, "900 K": 8}, "undoped_seebeck_coefficient_with_scattering_by_density_of_states_microvolt_per_K": {"600 K": -399, "900 K": -163}, "undoped_seebeck_coefficient_by_axis_microvolt_per_K": {"best conducting": {"600 K": 203, "900 K": 242}, "second": {"600 K": -465, "900 K": 51}, "third": {"600 K": -180, "900 K": -363}}, "undoped_conductivity_over_relaxation_time_1e18_per_ohm_m_s": {"600 K": 0.00026, "900 K": 0.011}, "undoped_conductivity_over_relaxation_time_by_axis_1e18_per_ohm_m_s": {"best conducting": {"600 K": 0.00031, "900 K": 0.013}, "second": {"600 K": 0.00024, "900 K": 0.0097}, "third": {"600 K": 0.00023, "900 K": 0.0094}}, "undoped_carriers_of_each_sign_per_cm3": {"600 K": 2600000000000000.0, "900 K": 1.3e+17}, "fermi_level_above_the_conduction_band_bottom_eV": {"300 K": [-0.05, 0.02, 0.17, 0.39], "600 K": [-0.16, -0.03, 0.13, 0.35], "900 K": [-0.31, -0.13, 0.07, 0.31]}, "conductivity_mass_in_electron_masses": {"300 K": [0.44, 0.44, 0.52, 1.1], "600 K": [0.5, 0.51, 0.61, 1.4], "900 K": [0.7, 0.71, 0.84, 1.7]}, "seebeck_mass_in_electron_masses": {"300 K": [0.42, 0.42, 0.45, 1.6], "600 K": [0.46, 0.46, 0.55, 1.2], "900 K": [0.6, 0.61, 0.7, 1.1]}, "highest_power_factor_over_relaxation_time_1e10_W_per_m_K2_s": {"300 K": 5.8, "600 K": 11, "900 K": 16}, "doping_at_that_power_factor_per_cm3": {"300 K": 1e+21, "600 K": 7e+20, "900 K": 4e+20}, "seebeck_coefficient_at_that_power_factor_microvolt_per_K": {"300 K": -48, "600 K": -83, "900 K": -129}, "with_a_coefficient_of_at_least_100_microvolt_per_K": {"highest_power_factor_over_relaxation_time_1e10_W_per_m_K2_s": {"300 K": 2.6, "600 K": 9.9}, "doping_at_that_power_factor_per_cm3": {"300 K": 2e+19, "600 K": 3e+20}, "seebeck_coefficient_at_that_power_factor_microvolt_per_K": {"300 K": -138, "600 K": -100}}, "gap_of_these_bands_eV": 0.97}, "ground_state": {"method": "r²SCAN+rVV10", "program": "dft", "energy_above_hull_meV_per_atom": 32, "magnetic_order": "none"}, "notes_on_the_results": {"notes": ["The undoped crystal's own electrons and holes change the coefficient by 10 μV/K or more up to 10¹⁸ per cm³ at 900 K, and the second set's often at heavier doping and lower temperature too. Those values hang on the gap, and on giving electrons and holes the same relaxation time. r²SCAN usually makes a gap too narrow. HSE06 gives these bands a gap of 1.42 eV.", "The bands have a gap of 0.97 eV, against a gap of 1.02 eV without spin–orbit coupling.", "Within 0.3 eV of their bottom, the conduction bands have minima at Γ (one valley) and at the zone-boundary point k = (0.5, −0.5, 0.5) (one valley, 0.23 eV higher). Here k is in the reciprocal axes of the conventional cell. Valleys with a barrier of under 15 meV between them count as one.", "The undoped values hang on the gap, and the coefficient above all on the assumption that electrons and holes have the same relaxation time. At 900 K the two sets disagree even in its sign, so the bands alone don't settle it. At 600 K they hold only for a perfect crystal, since a real one's defects can outnumber so few carriers. At 300 K the gap is too wide for the sums to give them.", "The highest power factor is sought among the dopings of 10¹⁷ to 10²¹ per cm³ that give the coefficient the carriers' own sign, and leave the Fermi level within 0.5 eV of the gap. At 300 K it is still rising at one of those limits. At 300 and 600 K its coefficient is under 100 μV/K in size, so the carriers' own conduction of heat would leave a poor thermoelectric.", "The remaining notes are on the crystal's structure and ground state.", "At its size, the gap in r²SCAN+rVV10 is typically 20 to 40% too narrow, by our tests, and can be under half the real one."]}, "run_times": {"this_property": ["r²SCAN single point (8 atoms, 4×4×4 k-mesh): 16 s on 4 vCPUs (AMD EPYC).", "r²SCAN single point (8 atoms, 6×6×6 k-mesh): 22 s on 16 vCPUs (AMD EPYC).", "r²SCAN single point with band energies (8 atoms, 4×4×4 k-mesh, bands at 228 k-points): 24 s on 16 vCPUs (AMD EPYC).", "r²SCAN single point with band energies (8 atoms, 4×4×4 k-mesh, bands at 44 k-points): 22 s on 4 vCPUs (AMD EPYC).", "r²SCAN+SOC single point with band energies, 3 runs (8 atoms, 4×4×4 k-mesh): from 24 s (bands at 112 k-points) to 1.7 min (bands at 149 k-points) on 16 vCPUs, summing to 3.2 min.", "BoltzTraP2, band interpolation and Boltzmann transport (8 atoms, 8 bands, 349 irreducible k-points): 12 s on 4 vCPUs (Intel Xeon).", "BoltzTraP2, band interpolation and search for valleys (8 atoms, 8 bands, 349 irreducible k-points): 8 s on 4 vCPUs (Intel Xeon).", "Together these used 67 vCPU-minutes."]}}